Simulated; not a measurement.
{"formula": "BaFe4Ti2O11", "space_group": "C2/c", "property": "orbital make-up of the electronic states", "method": {"name": "r²SCAN+U (U = 2.5 eV on Fe and 1.4 eV on Ti), with Löwdin's projections of the states", "program": "our DFT code", "known_error": "In our tests on eleven compounds of Cr to Ni, VASP's U, which acts on other orbitals than our DFT code's, gave the d states 1 to 9 points more of the valence edge, in one made the lowest empty state another band's, and moved the d states' centre up by up to 0.4 eV and the anion's p down by up to 0.6 in the five where those were compared, while another choice of orbitals often changes a share by 10 to 60% of itself."}, "notes": ["Our DFT code projects the states on free atoms' orbitals, made orthogonal by Löwdin's method, and our own script averages over energy, so counts and shares are approximate.", "A shell's centre is the mean energy of the middle 80% of its filled states, over all its element's atoms, and its marks are the means around their 10% and 90% points. Its count includes its share of the bonds, so a formally empty shell has one too.", "What a shell has below the lowest energy that is counted, as in the 2s bands of N, O and F, is left out, so its count can be short.", "Energies are from the valence-band top, and states are counted down to −12 eV, or −17 for Ba 5p. A shell may have gaps between its marks, so its centre is a mean and needn't be a level. Weight in a distant band can pull a mark far out, and the centre too.", "The U lowers the filled states of the shell that it acts on and raises the empty ones, so these figures depend on its size.", "The shares of the highest filled and the lowest empty state are means over any states that are degenerate with them. Those within 0.3 eV can differ, since a flatter band nearby can outweigh that state.", "The rest of the states lies in shells that aren't named, such as most elements' outer s, or in no orbital, as between the atoms. Most metals' empty p shells aren't projected on, so their neighbours' counts and shares take in part of that weight.", "The empty d shell of Ba is projected on for the shares, and not for the counts.", "The d shell of Ba is wide enough to take in part of the neighbours' states, so its weight in the filled states can be too high.", "These states are calculated without spin–orbit coupling, which would split Ba 5p.", "The remaining notes are on the crystal's structure and ground state.", "In our tests on oxides, the gap in r²SCAN with a U missed measured ones by 0.5 eV on average, and was about as often too wide as too narrow.", "r²SCAN+U can choose the wrong magnetic order, or give one to a crystal that really has none."], "values": {"filled_shells": {"Ba 5p": {"electrons_per_atom": 5.9, "centre_eV": -10.74, "lower_mark_eV": -10.9, "upper_mark_eV": -9.2}, "Fe 3d": {"electrons_per_atom": 5.6, "centre_eV": -5.82, "lower_mark_eV": -7.0, "upper_mark_eV": -2.0}, "Ti 3d": {"electrons_per_atom": 1.9, "centre_eV": -3.6, "lower_mark_eV": -5.6, "upper_mark_eV": -1.6}, "O 2p": {"electrons_per_atom": 5.1, "centre_eV": -2.91, "lower_mark_eV": -5.6, "upper_mark_eV": -1.0}}, "shares_within_0.3_eV_of_the_valence_band_top_percent": {"O 2p": 71, "Fe 3d": 24, "Ti 3d": 3, "the rest": 3}, "shares_within_0.3_eV_of_the_conduction_band_bottom_percent": {"Fe 3d": 75, "Ti 3d": 15, "O 2p": 7, "the rest": 2}, "shares_of_the_highest_filled_state_percent": {"O 2p": 73, "Fe 3d": 23, "Ti 3d": 1, "the rest": 2}, "shares_of_the_lowest_empty_state_percent": {"Fe 3d": 76, "Ti 3d": 17, "O 2p": 4, "the rest": 2}}, "structure": {"cell": {"a": 5.91, "b": 10.23, "c": 13.242, "beta": 90.33}, "sites": [["Ba", "4e", 0, 0.8341, 0.25], ["Fe", "4a", 0, 0, 0], ["Fe", "4c", 0.25, 0.25, 0], ["Fe", "8f", 0.0055, 0.4987, 0.1401], ["Ti", "4d", 0.25, 0.25, 0.5], ["Ti", "4e", 0, 0.1674, 0.25], ["O", "4e", 0, 0.3467, 0.25], ["O", "8f", 0.0081, 0.1698, 0.4117], ["O", "8f", 0.0064, 0.3257, 0.5798], ["O", "8f", 0.2332, 0.4221, 0.7513], ["O", "8f", 0.241, 0.086, 0.9205], ["O", "8f", 0.2422, 0.0897, 0.5795]], "relaxed_in": "r²SCAN+U (U = 2.5 eV on Fe and 1.4 eV on Ti)", "starting_structure": "a calculated one from the Materials Project"}, "ground_state": {"method": "r²SCAN+U", "program": "our DFT code", "energy_above_hull_meV_per_atom": 34, "magnetic_order": "ferrimagnetic"}, "notes_on_the_results": {"notes": ["The highest energy at which Ba 5p holds most of the states is −10.57 eV, and the next band begins 3.00 eV above that.", "The remaining notes are on the crystal's structure and ground state.", "Its opposed Fe moments are equal, as in an antiferromagnet, and it counts as ferrimagnetic only because no symmetry relates their sites."]}, "run_times": {"this_property": ["Our DFT code, r²SCAN+U single point with density of states, 2 runs (36 atoms, 75 k-points, 605-point k-mesh for the density of states, spin-polarised): 5.0 to 11 min each on 16 vCPUs (Intel Xeon).", "Of these, the runs added for the analysis of the shells (methods run: r²SCAN+U) used 80 vCPU-minutes.", "Of these, the runs added for the analysis of the band edges (methods run: r²SCAN+U) used 2.8 vCPU-hours.", "A calculation may also rest on runs that weren't added for it."]}}